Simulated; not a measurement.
{"formula": "Ce4CI2BrCl2", "space_group": "C2/m", "property": "magnetic ground state among collinear orders", "method": {"name": "r²SCAN+U (U = 1 eV on Ce)", "program": "dft", "known_error": "On oxides and halides of Ce and uranium we have tested it on only two measured magnets, which are too few to give its error."}, "notes": ["The moments are spins alone, and a site's is that within a sphere whose radius is about 0.4 of its atom's shortest bond.", "A label such as Ce1 counts that element's sites, in the structure's order.", "The values with spin–orbit coupling rest on a further run, with no atom moved and the spins started along c. All the others leave it out. A small change in Ce's spin doesn't show that the coupling matters little.", "The electrons with a U may settle in several states, and this is the lowest that a search found in this cell. The moment on Ce is the spin alone, without the orbital moment, which opposes the spin and is usually larger."], "caution": "Some of these results are doubtful; see the notes after them.", "values": {"magnetic_order": "antiferromagnetic", "kind_of_order_is_decided_in_this_method": false, "net_moment_μB_per_formula_unit": 0.0, "site_moments_μB": {"Ce1": [1.06, -1.06], "Ce2": [1.0, -1.0]}, "with_spin_orbit": {"sizes_of_spin_moments_μB": {"Ce": 1.01}, "net_spin_moment_μB_per_formula_unit": 0.0}, "without_it_on_the_same_k_points": {"sizes_of_spin_moments_μB": {"Ce": 1.03}, "net_spin_moment_μB_per_formula_unit": 0.22}, "list_of_orders": [{"order": "the ground state's order (spins opposed in all of the Ce2–Ce2 pairs at 3.50 Å, all of the Ce1–Ce2 pairs at 3.68 Å, none at 3.70 Å, all of the Ce2–Ce2 pairs at 4.91 Å, all of the Ce1–Ce1 pairs at 5.08 Å, all of the Ce2–Ce2 pairs at 6.36 Å and all of the Ce1–Ce2 pairs at 6.70 Å)", "energy_meV_per_magnetic_atom": -7.4}, {"order": "spins opposed in all of the Ce2–Ce2 pairs at 3.50 Å, all of the Ce1–Ce2 pairs at 3.68 Å, none at 3.70 Å, all of the Ce2–Ce2 pairs at 4.91 Å, 1/3 of the Ce1–Ce1 pairs at 5.08 Å, all of the Ce2–Ce2 pairs at 6.36 Å and none of the Ce1–Ce2 pairs at 6.70 Å", "energy_meV_per_magnetic_atom": -7.3}, {"order": "spins opposed in none of the Ce2–Ce2 pairs at 3.50 Å, all of the Ce1–Ce2 pairs at 3.68 Å, all at 3.70 Å, none of the Ce2–Ce2 pairs at 4.91 Å, none of the Ce1–Ce1 pairs at 5.08 Å, none of the Ce2–Ce2 pairs at 6.36 Å and all of the Ce1–Ce2 pairs at 6.70 Å", "energy_meV_per_magnetic_atom": -7.1}, {"order": "parallel spins", "energy_meV_per_magnetic_atom": 0}]}, "structure": {"cell": {"a": 18.945, "b": 4.024, "c": 8.412, "beta": 100.97}, "sites": [["Ce", "4i", 0.1372, 0, 0.0691], ["Ce", "4i", 0.4969, 0, 0.2063], ["C", "2a", 0, 0, 0], ["I", "4i", 0.3232, 0, 0.2061], ["Br", "2c", 0, 0, 0.5], ["Cl", "4i", 0.3508, 0, 0.6828]], "relaxed_in": "r²SCAN+U (U = 1 eV on Ce)", "starting_structure": "a calculated one from the Open Quantum Materials Database"}, "ground_state": {"method": "r²SCAN+U", "program": "dft", "energy_above_hull_meV_per_atom": 4}, "notes_on_the_results": {"notes": ["By their coarse meshes of k-points, the list's energies can be several meV off.", "One compound that might be among its lowest competing phases, Ce₁₀C₄I₁₅ (structure by analogy, space group P-1, with 29 atoms in its primitive cell), went uncalculated, so the energy above the hull may be too low.", "The magnetic order is undecided, since the lowest states are too close to rank with confidence. One of them has a net moment of 0.5 μB per formula unit, and the values are for another. Spins are opposed in all of the Ce2–Ce2 pairs at 3.50 Å and in half of the Ce1–Ce2 pairs at 3.69 Å. The spins form alternating (111) layers, 1.8 Å apart. The pairs that I or Br bridges at over 140° are Ce–Br–Ce at 6.36 Å (180°), all opposed; and Ce–I–Ce at 6.69 Å (161°), all opposed.", "This is the lowest state found from 27 collinear starts. The list's distances and energies, per Ce, are from rougher runs with fewer k-points, on the structure relaxed from parallel spins. With the two compared states relaxed and with the full k-points, this state lies 7.0 meV per Ce below parallel spins. The list leaves out further states, from −6.2 up.", "The crystal comes out as a metal with its U, which suits insulators: a U favours moments, and an order of charges or orbitals that would open a gap can be missed."]}}